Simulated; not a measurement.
{"material": "amorphous SiO₂/largely crystalline HfO₂ with an oxide layer of 50% Al and 50% Hg", "family": "dipole layers between amorphous silica and largely crystalline hafnia", "design": {"dopant": "Hg", "codopant": "Al", "share": 50}, "added_cations_1e14_per_cm2": {"Al": 3.63, "Hg": 3.63}, "method": "Learned potentials made this structure. NEP89 quenched the two films, and PET-MAD relaxed them, and then, with every mass set to 25 u, melted the middle of the stack at 5000 K, held it at 3200 K for 4.5 ps, cooled it to 1400 K in 9 ps and then to 100 K, and relaxed it. r²SCAN at 500 eV (PAW, Γ point, dipole correction) then relaxed it for up to 12 steps, towards 0.12 eV/Å. Atoms tagged 0 stayed where the potentials put them, and those tagged 2 moved as one body. The undoped stacks' and crystalline oxides' values were calculated beforehand in the DFT code, with the same PAW files. A threshold shift is the vacuum step of a blank, which is the same stack with a layer of HfO₂, less this stack's.", "check_against_measurements": "This method missed its check: for six elements, differences between mean shifts were 0.32 V off, where 0.25 was allowed and predicting no change gives 0.44. That supports a large change's direction, and not its size. The other quantities are unchecked. Measured with Al alone, in other stacks: +40 mV for each 10¹⁴/cm² (Suarez-Segovia et al., IEEE Electron Device Letters), and +0.12 V for 0.56 nm of its oxide (Zheng et al., IEEE Transactions on Electron Devices, 2022). No measured shift was compared for Hg.", "limits": "There is no silicon channel, gate metal or fixed charge, and the layer was put at the interface by hand. The potentials have no explicit long-range electrostatics. PET-MAD's energies favour large dipoles more than r²SCAN's do, so it probably exaggerates differences between layers. The slab's free faces can set its gap. The melt's height is fixed by an assumed volume for each oxide, which the added thickness mostly repeats.", "note": "This is one small glass. Its step scatters from glass to glass by 0.6 to 1.2 V, depending on the layer, so only the mean of many is a prediction. A state's shares are as the DFT code divides it among the atoms, and another division would give other shares.", "zero_of_the_shifts": "The blank only adds HfO₂ to HfO₂, which should shift nothing, yet its vacuum step lies 0.26 ± 0.05 V from that of the stack with no layer, for an unknown cause. So the zero of these shifts is unsure by about that much, and those from the blank were mostly more negative than the measured ones.", "threshold_shift_of_all_cells_V": {"mean": -0.323, "standard_error": 0.075, "cells": 103, "mean_from_the_stack_with_no_layer": -0.052}, "r2SCAN": {"vacuum_step_hafnia_less_silica_eV": -1.152, "slab_gap_eV": 2.85, "highest_filled_state_shares": {"O": 0.89, "Si": 0.0, "Hf": 0.05, "Hg": 0.06, "Al": 0.0}, "lowest_empty_state_shares": {"O": 0.49, "Si": 0.0, "Hf": 0.09, "Hg": 0.4, "Al": 0.02}, "threshold_shift_V": -0.441, "largest_force_left_eV_per_angstrom": 0.08, "dopants": {"Al": {"effective_coordination_number": 3.91, "oxygen_bond_angstrom": 1.772, "share_of_its_oxygens_on_Si": 0.38, "share_of_its_oxygens_on_Hf": 0.54}, "Hg": {"effective_coordination_number": 2.61, "oxygen_bond_angstrom": 2.083, "share_of_its_oxygens_on_Si": 0.1, "share_of_its_oxygens_on_Hf": 0.7}}, "Si_O_Si_bridges": 45, "oxygens_on_one_Si": 6, "O_O_bonds": 0}, "structure_from_the_learned_potentials": {"cell_angstrom": [10.5, 10.5, 29.0], "elements": "O O O Si O O Si O O Si Si Si O O Si Si O Si O Si O Si Si Si O O Si O Si O O O Si Si O O Si O O Si O O Si O O O O O O O O O O Si O Si Si O O Si O O O O O O O O Si O O O O O O O Hf Hf Hf Hf Hf Hf O Hf O Hf O O O O Hf O Hf O O O Hf O O Hf O O O O O O Hf Hf O O O O Hf Hf O O O O O O O O O O Hf O O O O O Hf Hf Hf Hf O Hf O Hf O O O O O Hf Hg O O Hg Hg O O Al Al O O O O O Hg O Al Al", "tags": "100100001000001110111101111100100010100001000010111100110001100001110101211222212111111212221122221122111111212121212111212221212211222212121221111111111111111111", "positions_angstrom": [[3.242, 2.247, 12.4], [1.394, 6.51, 7.592], [8.62, 4.161, 5.335], [0.7, 6.675, 11.24], [8.257, 10.079, 8.875], [5.277, 7.773, 5.807], [3.845, 8.242, 6.375], [9.301, 0.424, 6.773], [4.752, 8.385, 10.254], [4.896, 7.31, 9.085], [1.675, 0.043, 8.96], [8.517, 4.153, 8.463], [9.757, 8.275, 7.506], [2.667, 0.768, 7.923], [8.086, 10.009, 10.523], [7.118, 2.435, 11.18], [0.766, 2.822, 14.495], [6.628, 7.547, 6.661], [4.316, 5.853, 9.664], [2.881, 2.077, 10.805], [4.285, 1.809, 10.108], [8.332, 6.634, 13.854], [4.367, 3.67, 6.378], [5.434, 8.769, 11.681], [9.461, 9.508, 11.221], [10.224, 5.43, 11.674], [8.673, 4.995, 11.395], [10.325, 10.394, 13.543], [2.022, 5.938, 6.21], [6.277, 7.185, 8.228], [6.971, 9.025, 11.154], [3.202, 4.806, 6.243], [3.911, 0.792, 6.913], [8.727, 9.536, 7.424], [6.511, 2.789, 9.7], [3.847, 7.892, 7.979], [10.004, 9.044, 12.685], [3.892, 2.138, 5.955], [4.679, 3.568, 7.967], [0.535, 7.675, 8.313], [0.061, 2.708, 6.504], [8.295, 3.443, 11.695], [7.195, 4.681, 6.005], [7.486, 8.92, 6.593], [1.434, 8.998, 8.557], [0.747, 5.16, 5.493], [8.99, 8.114, 13.592], [3.81, 9.864, 6.132], [0.156, 7.124, 9.781], [7.77, 0.98, 11.103], [5.265, 7.475, 12.629], [4.288, 4.609, 12.003], [7.202, 4.192, 7.543], [10.064, 4.243, 6.154], [7.845, 5.963, 12.427], [3.347, 5.065, 10.736], [5.148, 2.332, 8.895], [7.341, 6.294, 5.944], [0.371, 0.977, 8.759], [4.554, 3.199, 12.778], [2.063, 0.688, 10.47], [2.702, 7.331, 5.62], [9.688, 4.899, 7.606], [8.979, 2.593, 8.58], [5.714, 4.137, 5.527], [2.214, 6.123, 11.201], [2.552, 3.645, 10.308], [8.35, 5.064, 9.802], [9.943, 1.676, 7.628], [0.677, 7.953, 12.271], [5.21, 1.019, 7.909], [4.824, 10.106, 12.332], [10.033, 0.794, 23.665], [6.262, 0.316, 16.427], [6.645, 4.035, 19.791], [1.283, 3.188, 21.649], [3.036, 4.605, 22.13], [1.283, 1.942, 23.237], [8.289, 7.187, 23.24], [6.5, 8.686, 16.369], [6.535, 4.606, 22.13], [10.183, 5.523, 18.265], [2.627, 10.44, 19.997], [8.448, 8.143, 19.503], [8.533, 4.211, 17.94], [1.796, 2.599, 16.314], [10.2, 7.081, 19.74], [8.295, 8.436, 21.658], [8.853, 2.632, 14.566], [1.285, 5.715, 21.85], [10.036, 9.851, 22.143], [1.287, 8.437, 21.657], [1.759, 1.813, 19.994], [4.773, 5.706, 18.977], [10.039, 8.483, 23.62], [3.035, 8.485, 23.613], [8.284, 1.94, 23.235], [3.033, 3.238, 23.605], [10.248, 1.745, 19.615], [6.912, 5.51, 18.247], [10.034, 3.236, 23.61], [4.784, 0.467, 21.846], [9.946, 9.625, 19.971], [3.368, 3.744, 16.897], [8.598, 6.713, 17.882], [0.93, 9.496, 17.848], [1.272, 8.341, 19.458], [4.575, 3.701, 18.886], [4.786, 5.719, 21.842], [2.861, 3.56, 19.839], [6.532, 3.236, 23.601], [5.892, 4.172, 17.035], [3.033, 9.853, 22.139], [6.302, 0.397, 18.537], [3.04, 6.042, 23.658], [2.772, 0.956, 15.558], [8.287, 0.463, 21.851], [10.046, 4.438, 19.98], [4.972, 1.743, 18.84], [6.595, 9.532, 20.013], [3.034, 0.797, 23.661], [6.016, 7.187, 17.467], [1.282, 0.465, 21.852], [4.782, 3.193, 21.647], [6.534, 9.854, 22.139], [4.304, 5.937, 15.225], [6.536, 6.043, 23.658], [1.678, 1.688, 18.026], [8.29, 3.188, 21.649], [8.287, 5.716, 21.846], [5.065, 7.743, 19.45], [8.566, 3.057, 19.574], [4.783, 1.943, 23.231], [4.788, 7.189, 23.237], [10.035, 6.041, 23.663], [10.036, 4.602, 22.135], [8.015, 1.443, 18.494], [1.286, 7.188, 23.241], [4.682, 3.318, 14.37], [6.537, 8.485, 23.61], [5.038, 9.309, 17.973], [4.786, 8.441, 21.654], [6.532, 0.796, 23.659], [9.889, 0.305, 18.105], [7.373, 1.684, 15.509], [0.385, 4.243, 16.615], [8.196, 9.415, 17.804], [2.877, 6.486, 16.662], [3.781, 0.136, 13.975], [1.333, 6.729, 17.889], [10.226, 1.048, 16.269], [10.22, 1.338, 14.523], [9.961, 4.021, 15.075], [7.018, 7.04, 14.807], [3.134, 7.761, 19.585], [6.909, 6.859, 19.898], [5.947, 2.528, 12.296], [4.951, 8.618, 15.206], [3.093, 10.221, 17.463], [9.272, 5.552, 14.611], [5.258, 7.157, 14.297], [4.674, 4.274, 15.798]]}, "structure_after_r2SCAN": {"cell_angstrom": [10.5, 10.5, 29.0], "elements": "O O O Si O O Si O O Si Si Si O O Si Si O Si O Si O Si Si Si O O Si O Si O O O Si Si O O Si O O Si O O Si O O O O O O O O O O Si O Si Si O O Si O O O O O O O O Si O O O O O O O Hf Hf Hf Hf Hf Hf O Hf O Hf O O O O Hf O Hf O O O Hf O O Hf O O O O O O Hf Hf O O O O Hf Hf O O O O O O O O O O Hf O O O O O Hf Hf Hf Hf O Hf O Hf O O O O O Hf Hg O O Hg Hg O O Al Al O O O O O Hg O Al Al", "tags": "100100001000001110111101111100100010100001000010111100110001100001110101211222212111111212221122221122111111212121212111212221212211222212121221111111111111111111", "positions_angstrom": [[3.246, 2.163, 12.351], [1.394, 6.51, 7.592], [8.62, 4.161, 5.335], [0.726, 6.572, 11.199], [8.257, 10.079, 8.875], [5.277, 7.773, 5.807], [3.845, 8.242, 6.375], [9.301, 0.424, 6.773], [4.744, 8.413, 10.225], [4.896, 7.31, 9.085], [1.675, 0.043, 8.96], [8.517, 4.153, 8.463], [9.757, 8.275, 7.506], [2.667, 0.768, 7.923], [8.12, 9.898, 10.501], [7.166, 2.326, 11.13], [0.785, 2.628, 14.313], [6.628, 7.547, 6.661], [4.338, 5.846, 9.661], [2.869, 2.05, 10.769], [4.286, 1.795, 10.097], [8.363, 6.454, 13.782], [4.367, 3.67, 6.378], [5.524, 8.649, 11.628], [9.505, 9.386, 11.164], [10.263, 5.31, 11.61], [8.713, 4.871, 11.348], [10.327, 10.218, 13.485], [2.022, 5.938, 6.21], [6.277, 7.185, 8.228], [7.052, 8.831, 11.066], [3.202, 4.806, 6.243], [3.911, 0.792, 6.913], [8.727, 9.536, 7.424], [6.54, 2.719, 9.67], [3.847, 7.892, 7.979], [10.01, 8.887, 12.631], [3.892, 2.138, 5.955], [4.679, 3.568, 7.967], [0.535, 7.675, 8.313], [0.061, 2.708, 6.504], [8.39, 3.302, 11.596], [7.195, 4.681, 6.005], [7.486, 8.92, 6.593], [1.434, 8.998, 8.557], [0.747, 5.16, 5.493], [8.983, 7.946, 13.511], [3.81, 9.864, 6.132], [0.173, 7.072, 9.764], [7.758, 0.844, 11.112], [5.298, 7.308, 12.486], [4.324, 4.508, 11.958], [7.202, 4.192, 7.543], [10.064, 4.243, 6.154], [7.853, 5.794, 12.371], [3.384, 5.013, 10.709], [5.148, 2.332, 8.895], [7.341, 6.294, 5.944], [0.371, 0.977, 8.759], [4.582, 3.073, 12.7], [2.065, 0.652, 10.464], [2.702, 7.331, 5.62], [9.688, 4.899, 7.606], [8.979, 2.593, 8.58], [5.714, 4.137, 5.527], [2.247, 6.052, 11.19], [2.555, 3.614, 10.267], [8.326, 5.05, 9.789], [9.943, 1.676, 7.628], [0.7, 7.817, 12.258], [5.21, 1.019, 7.909], [5.078, 10.007, 12.349], [10.118, 0.4, 23.428], [6.29, 0.051, 16.241], [6.736, 3.691, 19.582], [1.368, 2.794, 21.412], [3.121, 4.211, 21.893], [1.368, 1.548, 23.0], [8.374, 6.793, 23.003], [6.517, 8.42, 16.191], [6.62, 4.212, 21.892], [10.252, 5.222, 18.074], [2.66, 10.057, 19.734], [8.505, 7.802, 19.273], [8.624, 3.886, 17.707], [1.85, 2.368, 16.134], [10.275, 6.755, 19.529], [8.38, 8.042, 21.42], [8.858, 2.464, 14.468], [1.37, 5.321, 21.612], [10.121, 9.457, 21.906], [1.372, 8.043, 21.42], [1.835, 1.465, 19.766], [4.866, 5.373, 18.766], [10.124, 8.089, 23.382], [3.12, 8.091, 23.376], [8.37, 1.546, 22.998], [3.118, 2.844, 23.368], [10.323, 1.391, 19.373], [6.989, 5.19, 18.047], [10.119, 2.842, 23.373], [4.869, 0.073, 21.609], [10.009, 9.279, 19.731], [3.416, 3.501, 16.769], [8.663, 6.394, 17.674], [0.985, 9.214, 17.596], [1.349, 8.033, 19.209], [4.647, 3.382, 18.723], [4.872, 5.325, 21.605], [2.942, 3.252, 19.674], [6.617, 2.842, 23.364], [5.986, 3.842, 16.841], [3.118, 9.459, 21.902], [6.329, 0.083, 18.345], [3.125, 5.648, 23.421], [2.802, 0.721, 15.392], [8.372, 0.069, 21.614], [10.14, 4.075, 19.751], [5.011, 1.422, 18.649], [6.682, 9.176, 19.78], [3.119, 0.403, 23.424], [6.095, 6.894, 17.29], [1.367, 0.071, 21.615], [4.867, 2.799, 21.409], [6.619, 9.46, 21.901], [4.345, 5.674, 15.053], [6.621, 5.649, 23.42], [1.812, 1.435, 17.822], [8.375, 2.794, 21.412], [8.372, 5.322, 21.609], [5.128, 7.392, 19.239], [8.647, 2.72, 19.335], [4.868, 1.549, 22.994], [4.873, 6.795, 22.999], [10.12, 5.647, 23.425], [10.121, 4.209, 21.897], [8.051, 1.109, 18.288], [1.371, 6.794, 23.004], [4.697, 3.08, 14.285], [6.622, 8.091, 23.373], [5.069, 9.004, 17.782], [4.871, 8.047, 21.417], [6.617, 0.402, 23.422], [9.908, -0.033, 17.885], [7.377, 1.503, 15.409], [0.479, 4.018, 16.43], [8.239, 9.089, 17.557], [2.868, 6.238, 16.399], [3.91, -0.007, 13.885], [1.352, 6.478, 17.636], [10.288, 0.882, 16.132], [10.215, 1.183, 14.401], [10.003, 3.821, 14.931], [7.022, 6.821, 14.683], [3.194, 7.4, 19.351], [6.984, 6.505, 19.703], [5.998, 2.455, 12.233], [4.928, 8.356, 15.064], [3.13, 9.878, 17.217], [9.327, 5.378, 14.512], [5.261, 6.919, 14.14], [4.715, 4.04, 15.692]]}, "run_times": ["melt and quench of 2 cells with the learned potential PET-MAD, 64 runs (162 atoms): 2,296 to 6,358 s each on 4 vCPUs (AMD EPYC, Intel Xeon).", "r²SCAN relaxation, 126 runs (162 atoms): 115 to 1,462 s each on 16 vCPUs (AMD EPYC, Intel Xeon).", "HSE06 single point, 4 runs (162 atoms): 617 to 666 s each on 16 vCPUs (AMD EPYC)."]}